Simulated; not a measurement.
{"series": "addition to dangling bonds, as the reaction changes (crystal: 4H-SiC; face: (0001); cover of the other sites: H; other atom's group: H; at a bare Si atom)", "what_changes": "the reaction", "about": "These values are gathered from the members' own records, and the series may have further members that aren't given here. A pair of members is compared in the methods that have both. The methods disagree on it if two put it in opposite orders, each by more than any stated margin, and it's otherwise too close to tell if one is within that margin. Signs are counted likewise. A percentage is null where the mean size is within the margin. Agreement between methods doesn't show that they're right.", "quantities": [{"quantity": "the largest rise on the whole way from the reactants to the products, any desorption included, in eV", "methods_and_checks": ["Plane-wave PAW DFT on slabs in the DFT code, with no zero-point terms. A learned potential proposed the structures, r²SCAN+rVV10 converged them, and any other method is a single point on those. This sort of step missed our check against measurements. Against the measured activation energy of acetylene's sticking on Si(001), with zero-point terms added and the lowest of our mechanisms, r²SCAN+rVV10 was 0.50 eV too low (311% of its size). On the same structures the error was 0.48 eV (302%) in HSE06-D3(BJ), 0.41 eV (255%) in rev-vdW-DF2, 0.01 eV (6%) in RPBE. An apparent activation energy of sticking is only a rough measure of the saddle's energy from the gas. RPBE has no dispersion term, so can put a state that dispersion binds, as it does a large adsorbed molecule, far too high. The methods' agreement is therefore also counted without it. A value “on a cluster” is a hybrid's on the slab, corrected to the named method on a cluster that is cut from it, and so isn't independent of that hybrid's."], "members": [{"member": "C₂H₂(g) → C₂H₂*", "r²SCAN+rVV10": 0.06, "CCSD(T) on a cluster": 0.15, "HSE06-D3(BJ)": 0.06, "rev-vdW-DF2": 0.05, "RPBE": 0.28, "ωB97M-V": 0.11}, {"member": "C₂H₄(g) → C₂H₄*", "note": "No saddle was found.", "r²SCAN+rVV10": 0.0}, {"member": "SiCl₂(g) → SiCl₂*", "note": "No saddle was found.", "r²SCAN+rVV10": 0.0}, {"member": "SiHCl(g) → SiHCl*", "note": "No saddle was found.", "r²SCAN+rVV10": 0.0}, {"member": "SiH₂(g) → SiH₂*", "note": "No saddle was found. Its own record lists a doubt.", "r²SCAN+rVV10": 0.0}]}, {"quantity": "the adsorption energy, in eV", "methods_and_checks": ["Plane-wave PAW DFT on slabs in the DFT code, with no zero-point terms. A learned potential proposed the structures, r²SCAN+rVV10 converged them, and any other method is a single point on those. This sort of step missed our check against measurements. Against the measured activation energy of acetylene's sticking on Si(001), with zero-point terms added and the lowest of our mechanisms, r²SCAN+rVV10 was 0.50 eV too low (311% of its size). On the same structures the error was 0.48 eV (302%) in HSE06-D3(BJ), 0.41 eV (255%) in rev-vdW-DF2, 0.01 eV (6%) in RPBE. An apparent activation energy of sticking is only a rough measure of the saddle's energy from the gas. RPBE has no dispersion term, so can put a state that dispersion binds, as it does a large adsorbed molecule, far too high. The methods' agreement is therefore also counted without it. A value “on a cluster” is a hybrid's on the slab, corrected to the named method on a cluster that is cut from it, and so isn't independent of that hybrid's."], "members": [{"member": "C₂H₂(g) → C₂H₂*", "r²SCAN+rVV10": -0.15, "CCSD(T) on a cluster": -0.18, "HSE06-D3(BJ)": -0.21, "rev-vdW-DF2": -0.15, "RPBE": 0.08, "ωB97M-V": -0.19}, {"member": "C₂H₄(g) → C₂H₄*", "r²SCAN+rVV10": -0.19, "CCSD(T) on a cluster": -0.21, "HSE06-D3(BJ)": -0.26, "rev-vdW-DF2": -0.2, "RPBE": 0.12, "ωB97M-V": -0.23}], "agreement": {"margin": 0.03, "all methods but CCSD(T) on a cluster and RPBE": {"on_each_member's_sign": {"agree": 2, "disagree": 0}, "on_each_pair's_order": {"agree": 1, "disagree": 0}}, "all methods": {"on_each_member's_sign": {"agree": 0, "disagree": 2}, "on_each_pair's_order": {"agree": 0, "disagree": 1}}, "HSE06-D3(BJ) against r²SCAN+rVV10": {"on_each_member's_sign": {"agree": 2, "disagree": 0}, "on_each_pair's_order": {"agree": 1, "disagree": 0}, "mean_difference": -0.065, "mean_absolute_difference_as_percent_of_the_mean_size": 38.2, "mean_absolute_difference_in_changes_between_members_as_percent_of_their_mean_size": 25.0}, "rev-vdW-DF2 against r²SCAN+rVV10": {"on_each_member's_sign": {"agree": 2, "disagree": 0}, "on_each_pair's_order": {"agree": 1, "disagree": 0}, "mean_difference": -0.005, "mean_absolute_difference_as_percent_of_the_mean_size": 2.9, "mean_absolute_difference_in_changes_between_members_as_percent_of_their_mean_size": 25.0}, "ωB97M-V against r²SCAN+rVV10": {"on_each_member's_sign": {"agree": 2, "disagree": 0}, "on_each_pair's_order": {"agree": 1, "disagree": 0}, "mean_difference": -0.04, "mean_absolute_difference_as_percent_of_the_mean_size": 23.5, "mean_absolute_difference_in_changes_between_members_as_percent_of_their_mean_size": 0.0}, "CCSD(T) on a cluster against r²SCAN+rVV10": {"on_each_member's_sign": {"agree": 2, "disagree": 0}, "on_each_pair's_order": {"agree": 0, "disagree": 0, "too_close_to_tell": 1}, "mean_difference": -0.025, "mean_absolute_difference_as_percent_of_the_mean_size": 14.7, "mean_absolute_difference_in_changes_between_members_as_percent_of_their_mean_size": 25.0}, "RPBE against r²SCAN+rVV10": {"on_each_member's_sign": {"agree": 0, "disagree": 2}, "on_each_pair's_order": {"agree": 0, "disagree": 1}, "mean_difference": 0.27, "mean_absolute_difference_as_percent_of_the_mean_size": 158.8, "mean_absolute_difference_in_changes_between_members_as_percent_of_their_mean_size": 200.0}}}, {"quantity": "the reaction energy, in eV", "methods_and_checks": ["Plane-wave PAW DFT on slabs in the DFT code, with no zero-point terms. A learned potential proposed the structures, r²SCAN+rVV10 converged them, and any other method is a single point on those. This sort of step missed our check against measurements. Against the measured activation energy of acetylene's sticking on Si(001), with zero-point terms added and the lowest of our mechanisms, r²SCAN+rVV10 was 0.50 eV too low (311% of its size). On the same structures the error was 0.48 eV (302%) in HSE06-D3(BJ), 0.41 eV (255%) in rev-vdW-DF2, 0.01 eV (6%) in RPBE. An apparent activation energy of sticking is only a rough measure of the saddle's energy from the gas. RPBE has no dispersion term, so can put a state that dispersion binds, as it does a large adsorbed molecule, far too high. The methods' agreement is therefore also counted without it. A value “on a cluster” is a hybrid's on the slab, corrected to the named method on a cluster that is cut from it, and so isn't independent of that hybrid's."], "members": [{"member": "C₂H₂(g) → C₂H₂*", "r²SCAN+rVV10": -1.33, "CCSD(T) on a cluster": -1.19, "HSE06-D3(BJ)": -1.44, "rev-vdW-DF2": -1.13, "RPBE": -0.59, "ωB97M-V": -1.3}, {"member": "C₂H₄(g) → C₂H₄*", "r²SCAN+rVV10": -1.06, "CCSD(T) on a cluster": -0.98, "HSE06-D3(BJ)": -1.17, "rev-vdW-DF2": -0.83, "RPBE": -0.2, "ωB97M-V": -1.1}, {"member": "SiCl₂(g) → SiCl₂*", "r²SCAN+rVV10": -1.63, "CCSD(T) on a cluster": -1.56, "HSE06-D3(BJ)": -1.93, "rev-vdW-DF2": -1.39, "RPBE": -0.71, "ωB97M-V": -1.48}, {"member": "SiHCl(g) → SiHCl*", "r²SCAN+rVV10": -2.29, "CCSD(T) on a cluster": -2.16, "HSE06-D3(BJ)": -2.52, "rev-vdW-DF2": -2.02, "RPBE": -1.46, "ωB97M-V": -2.1}, {"member": "SiH₂(g) → SiH₂*", "note": "Its own record lists a doubt.", "r²SCAN+rVV10": -2.79, "CCSD(T) on a cluster": -2.64, "HSE06-D3(BJ)": -2.98, "rev-vdW-DF2": -2.54, "RPBE": -2.09, "ωB97M-V": -2.59}], "agreement": {"margin": 0.03, "all methods but CCSD(T) on a cluster and RPBE": {"on_each_member's_sign": {"agree": 5, "disagree": 0}, "on_each_pair's_order": {"agree": 10, "disagree": 0}}, "all methods": {"on_each_member's_sign": {"agree": 5, "disagree": 0}, "on_each_pair's_order": {"agree": 10, "disagree": 0}}, "HSE06-D3(BJ) against r²SCAN+rVV10": {"on_each_member's_sign": {"agree": 5, "disagree": 0}, "on_each_pair's_order": {"agree": 10, "disagree": 0}, "mean_difference": -0.188, "mean_absolute_difference_as_percent_of_the_mean_size": 10.3, "mean_absolute_difference_in_changes_between_members_as_percent_of_their_mean_size": 11.3}, "rev-vdW-DF2 against r²SCAN+rVV10": {"on_each_member's_sign": {"agree": 5, "disagree": 0}, "on_each_pair's_order": {"agree": 10, "disagree": 0}, "mean_difference": 0.238, "mean_absolute_difference_as_percent_of_the_mean_size": 13.1, "mean_absolute_difference_in_changes_between_members_as_percent_of_their_mean_size": 3.6}, "ωB97M-V against r²SCAN+rVV10": {"on_each_member's_sign": {"agree": 5, "disagree": 0}, "on_each_pair's_order": {"agree": 10, "disagree": 0}, "mean_difference": 0.106, "mean_absolute_difference_as_percent_of_the_mean_size": 6.7, "mean_absolute_difference_in_changes_between_members_as_percent_of_their_mean_size": 14.5}, "CCSD(T) on a cluster against r²SCAN+rVV10": {"on_each_member's_sign": {"agree": 5, "disagree": 0}, "on_each_pair's_order": {"agree": 10, "disagree": 0}, "mean_difference": 0.114, "mean_absolute_difference_as_percent_of_the_mean_size": 6.3, "mean_absolute_difference_in_changes_between_members_as_percent_of_their_mean_size": 5.0}, "RPBE against r²SCAN+rVV10": {"on_each_member's_sign": {"agree": 5, "disagree": 0}, "on_each_pair's_order": {"agree": 10, "disagree": 0}, "mean_difference": 0.81, "mean_absolute_difference_as_percent_of_the_mean_size": 44.5, "mean_absolute_difference_in_changes_between_members_as_percent_of_their_mean_size": 12.7}}}]}